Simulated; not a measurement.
{"formula": "BaCu2GeSeS3", "space_group": "P1", "property": "Seebeck coefficient against doping and temperature", "of": {"carriers": "holes"}, "method": {"name": "Boltzmann equation at a constant relaxation time, on HSE06's bands with spin–orbit coupling, as our own script fitted them to its levels and r²SCAN's", "program": "The DFT code and BoltzTraP2 26.3.1", "known_error": "In our tests on 16 doped crystals with gaps under 1 eV in r²SCAN, it missed 66 measured coefficients by 20 μV/K in the median, and nine in ten by under 70."}, "notes": ["BoltzTraP2 interpolated the bands from 264 k-points that symmetry leaves distinct, and misses further points near the edges by about 1 meV.", "Each mass is that of one parabolic band with as many holes and the same conductivity or Seebeck coefficient.", "The values without an axis are for grains of all orientations side by side. In so low a symmetry the axes are the conductivity's principal ones, which are found anew at each doping and temperature.", "While one sign of carrier conducts, the coefficient depends on how the relaxation time changes with energy, and not on its length. The second set of values has scattering in proportion to the density of states, which in doped crystals missed measurements by more, nearly always falling short, and sometimes had the wrong sign.", "The highest power factor is sought among the dopings of 10¹⁷ to 10²¹ per cm³ that give the coefficient the carriers' own sign, and leave the Fermi level within 0.5 eV of the gap.", "Doping only moves the Fermi level in the static crystal's bands, which is crude at 10²¹ per cm³. Phonon drag and polarons are left out, and whether the crystal can be so doped or so heated isn't calculated.", "The remaining notes are on the crystal's structure and ground state.", "r²SCAN puts Cu's and Ag's filled d levels too high, so such a compound's gap is typically 0.6 to 1.1 eV too narrow, and can close."], "caution": "Some of these results are doubtful; see the notes after them.", "structure": {"cell": {"a": 6.283, "b": 6.287, "c": 6.332, "alpha": 60.86, "beta": 80.69, "gamma": 61.14}, "sites": [["Ba", "1a", 0, 0, 0], ["Cu", "1a", 0.3333, 0.4901, 0.6599], ["Cu", "1a", 0.6691, 0.4962, 0.3522], ["Ge", "1a", 0.5043, 0.9819, 0.513], ["Se", "1a", 0.4884, 0.3818, 0.1643], ["S", "1a", 0.1747, 0.9377, 0.5024], ["S", "1a", 0.5076, 0.0394, 0.8345], ["S", "1a", 0.8398, 0.6135, 0.5195]], "relaxed_in": "r²SCAN", "starting_structure": "a calculated one from the Open Quantum Materials Database"}, "values": {"net_doping_per_cm3": [1e+18, 1e+19, 1e+20, 1e+21], "seebeck_coefficient_microvolt_per_K": {"300 K": [435, 242, 85, 21], "600 K": [526, 330, 149, 41], "900 K": [581, 384, 196, 62]}, "seebeck_coefficient_with_scattering_by_density_of_states_microvolt_per_K": {"300 K": [382, 194, 52, -2], "600 K": [472, 276, 102, -2], "900 K": [522, 325, 140, 3]}, "seebeck_coefficient_by_axis_microvolt_per_K": {"best conducting": {"300 K": [435, 242, 85, 19], "600 K": [525, 329, 149, 39], "900 K": [579, 382, 194, 58]}, "second": {"300 K": [432, 240, 83, 20], "600 K": [523, 326, 146, 41], "900 K": [578, 380, 193, 63]}, "third": {"300 K": [438, 245, 88, 23], "600 K": [532, 335, 155, 47], "900 K": [588, 391, 204, 69]}}, "conductivity_over_relaxation_time_1e18_per_ohm_m_s": {"300 K": [0.045, 0.45, 4.2, 28], "600 K": [0.042, 0.42, 4.0, 27], "900 K": [0.039, 0.39, 3.7, 25]}, "conductivity_over_relaxation_time_by_axis_1e18_per_ohm_m_s": {"best conducting": {"300 K": [0.064, 0.64, 6.0, 39], "600 K": [0.06, 0.6, 5.6, 37], "900 K": [0.055, 0.55, 5.2, 35]}, "second": {"300 K": [0.043, 0.43, 3.9, 24], "600 K": [0.04, 0.39, 3.7, 24], "900 K": [0.036, 0.36, 3.4, 22]}, "third": {"300 K": [0.028, 0.28, 2.7, 21], "600 K": [0.027, 0.27, 2.6, 20], "900 K": [0.026, 0.26, 2.5, 19]}}, "undoped_seebeck_coefficient_microvolt_per_K": {"900 K": -187}, "undoped_seebeck_coefficient_with_scattering_by_density_of_states_microvolt_per_K": {"900 K": -454}, "undoped_seebeck_coefficient_by_axis_microvolt_per_K": {"best conducting": {"900 K": -195}, "second": {"900 K": -46}, "third": {"900 K": -335}}, "undoped_conductivity_over_relaxation_time_1e18_per_ohm_m_s": {"900 K": 0.00018}, "undoped_conductivity_over_relaxation_time_by_axis_1e18_per_ohm_m_s": {"best conducting": {"900 K": 0.00021}, "second": {"900 K": 0.00018}, "third": {"900 K": 0.00016}}, "undoped_carriers_of_each_sign_per_cm3": {"900 K": 1900000000000000.0}, "fermi_level_below_the_valence_band_top_eV": {"300 K": [-0.07, 0.0, 0.11, 0.45], "600 K": [-0.19, -0.06, 0.09, 0.44], "900 K": [-0.33, -0.15, 0.05, 0.42]}, "conductivity_mass_in_electron_masses": {"300 K": [0.62, 0.63, 0.67, 1.0], "600 K": [0.67, 0.67, 0.71, 1.0], "900 K": [0.72, 0.73, 0.76, 1.1]}, "seebeck_mass_in_electron_masses": {"300 K": [0.63, 0.63, 0.64, 0.69], "600 K": [0.64, 0.64, 0.65, 0.7], "900 K": [0.66, 0.66, 0.67, 0.7]}, "highest_power_factor_over_relaxation_time_1e10_W_per_m_K2_s": {"300 K": 3.4, "600 K": 8.9, "900 K": 15}, "doping_at_that_power_factor_per_cm3": {"300 K": 4e+19, "600 K": 1e+20, "900 K": 2e+20}, "seebeck_coefficient_at_that_power_factor_microvolt_per_K": {"300 K": 136, "600 K": 139, "900 K": 147}, "gap_of_these_bands_eV": 1.6}, "ground_state": {"method": "r²SCAN", "program": "dft", "energy_above_hull_meV_per_atom": 49, "magnetic_order": "none"}, "notes_on_the_results": {"notes": ["The bands are r²SCAN's, corrected by a fit to HSE06's own levels at 45 k-points. Near the edges the fit misses a point that is left out of it by about 1 meV, on average.", "The bands have a gap of 1.60 eV, against a gap of 0.80 eV in r²SCAN with spin–orbit coupling.", "Within 0.3 eV of their top, the valence bands have maxima at the zone-boundary point k = (0.5, 0, −0.5) (one valley). Here k is in the reciprocal axes of the conventional cell. Valleys with a barrier of under 15 meV between them count as one.", "The undoped values hang on the gap, and the coefficient above all on the assumption that electrons and holes have the same relaxation time. At 900 K they hold only for a perfect crystal, since a real one's defects can outnumber so few carriers. At 900 K the coefficient can be tens of μV/K off, since the sums count no state over 18 kT from the Fermi level. At 300 and 600 K the gap is too wide for the sums to give them."]}, "run_times": {"this_property": ["r²SCAN+SOC single point with band energies, 4 runs (8 atoms, 120 k-points): from 18 s (bands at 14 k-points) to 49 s (bands at 112 k-points) on 16 vCPUs (AMD EPYC), summing to 2.2 min.", "Gaussian-process model of a hybrid's correction to the bands, 3 runs: 1 to 2 s each on 4 vCPUs (AMD EPYC), summing to 5 s.", "HSE06+SOC single point with band energies, 2 runs (8 atoms, 3×3×3 k-mesh, light settings): 84 s (bands at 13 k-points) and 1.9 min (bands at 18 k-points) on 16 vCPUs (AMD EPYC).", "BoltzTraP2, band interpolation and Boltzmann transport (8 atoms, 4 bands, 264 irreducible k-points): 6 s on 4 vCPUs (AMD EPYC).", "BoltzTraP2, band interpolation and search for valleys (8 atoms, 4 bands, 264 irreducible k-points): 5 s on 4 vCPUs (AMD EPYC).", "Together these used 89 vCPU-minutes."]}}